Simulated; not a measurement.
{"formula": "Tb9Sb5O5", "space_group": "P4/n", "property": "optical response and colour of a metal", "method": {"name": "r²SCAN", "program": "our DFT code", "known_error": "In our tests on 21 metals, its reflectance near 633 nm missed the measured one by 4 percentage points in the median, but by 19 to 28 in copper, TiN and AuAl₂, and in an earlier test by 38 in VN."}, "notes": ["The spectrum is that of independent particles, without local fields or spin–orbit coupling. The free electrons' damping isn't calculated, but taken as 0.1 eV. The transitions between bands are smeared by 0.1 eV, and their lifetimes, which would smooth peaks and dips, are left out.", "A reflectance is a flat surface's at normal incidence, and the colour is that of its mirror reflection in daylight. They and ε are means over polarisations. The film is free-standing and has that mean ε, and the sunlight is AM1.5G. The sphere is far smaller than the wavelength, and a value for a range is a mean over photon energy.", "The 4f electrons of Tb are held in the core, so every transition from or to them is missing.", "The lowest plasmon is taken as the first energy at which ε₁ rises through zero with an ε₂ under 2, or under 5 if that zero is sharp. The strongest peak of energy loss can lie far higher.", "The remaining notes are on the crystal's structure and ground state.", "Tb is calculated as trivalent, with its 4f electrons held in the core, so their moment and levels are left out. Its PAW file is pslibrary's, regenerated with an added f projector that was set by agreement with VASP.", "The ground state's values with spin–orbit coupling are our DFT code's without it, plus the changes that VASP finds in r²SCAN, since our DFT code can't add it with our PAW files that hold 4f electrons in the core."], "structure": {"origin_choice": 2, "cell": {"a": 9.878, "c": 8.888}, "sites": [["Tb", "2c", 0.25, 0.25, 0.172], ["Tb", "8g", 0.0241, 0.1674, 0.5015], ["Tb", "8g", 0.0449, 0.6461, 0.1587], ["Sb", "2c", 0.25, 0.25, 0.8186], ["Sb", "8g", 0.0542, 0.6541, 0.8017], ["O", "2c", 0.25, 0.25, 0.4353], ["O", "8g", 0.0246, 0.6298, 0.413]], "relaxed_in": "r²SCAN", "starting_structure": "a measured one from the Crystallography Open Database"}, "values": {"unscreened_plasma_energy_of_free_electrons_eV": 2.3, "least_unscreened_plasma_energy_over_polarisations_eV": 1.08, "polarisation_of_plasmon_and_onset": "across c", "lowest_plasmon_eV": 1.07, "interband_onset_eV": null, "width_of_clear_window_above_plasmon_eV": 0.0, "reflectance_percent": {"450 nm": 37, "550 nm": 35, "633 nm": 32, "650 nm": 31}, "permittivity_at_633_nm": {"ε1": 11, "ε2": 4.6}, "interband_ε2": {"0.5 eV": 9.3, "0.75 eV": 2.6, "1 eV": 1.9, "1.25 eV": 1.7, "1.5 eV": 2.6, "2 eV": 5.0, "3 eV": 9.0, "5 eV": 8.8}, "colour_CIELAB": {"L*": 65, "a*": -3, "b*": -3, "C*": 4}, "sunlight_absorbed_by_an_opaque_piece_percent": 66, "daylight_through_a_10_nm_film_percent": 45, "width_of_hyperbolic_range_eV": 0.35, "absorption_of_a_small_sphere_in_water_um2_per_um3": {"400 to 700 nm": 9.8, "700 to 1350 nm": 7.1}, "mean_interband_ε2_from_800_to_2500_nm": 2.8}, "ground_state": {"method": "r²SCAN", "program": "our DFT code", "energy_above_hull_meV_per_atom": 0, "magnetic_order_without_4f_moments": "none"}, "notes_on_the_results": {"notes": ["The free electrons' plasma energy is 2.30 eV (2.7 across c and 1.1 along c). The plasmon is given for light polarised across c, where the crystal conducts best. With the transitions between bands, the lowest plasmon lies at 1.07 eV, where that polarisation's ε₁ rises through zero and ε₂, with the free electrons' part, is 2.2. With such a loss a zero counts only if its width is under a fifth of its energy, and this one's width is 0.18 eV, which depends on the assumed damping. By axis, the lowest plasmons are: 1.07 eV across c and none under 8 eV (a zero at 0.27 eV is too damped) along c.", "Up to 8 eV, the mean ε₂ of the transitions between bands has a local peak of 11 at 2.7 eV. For light polarised across c, the ε₂ of the transitions between bands is already over 1 at 0.3 eV, the lowest energy that is looked at, so no onset is given. It is over 1 at the plasmon, so no clear window, in which it would stay under 1, opens there.", "At 633 nm, depending on the polarisation, it reflects 31% across c and 33% along c, a contrast of 3 points by the unrounded values.", "Between 0.5 and 5 eV, a small sphere of it in water absorbs with its most prominent peak at 0.96 eV, where its cross-section for each volume is 26 μm² per μm³ and ε is −3.1 + 2.6i for the polarisation that absorbs most. By 5 eV that cross-section has risen further, to 45. The sphere's plasmon needs ε₁ near −3.5 and a small ε₂.", "From 0.62 eV to 0.97 eV the crystal is hyperbolic: ε₁ is negative for one polarisation and positive for another, and in both larger in size than ε₂. The loss matters least at 0.79 eV, where ε is −10 + 3.8i across c and 7.0 + 2.6i along c. Its lower end is set by the positive ε₁, and just beyond it ε is 4.8 + 4.8i along c. Its upper end is set by the negative ε₁, and just beyond it ε is −2.5 + 2.6i across c."]}, "run_times": {"this_property": ["Our DFT code, r²SCAN single point with independent-particle optics (38 atoms, 96 k-points, 48-point k-mesh for the optics, 537 bands, k·p interpolation between the k-points): 2.1 min on 16 vCPUs (AMD EPYC)."]}}